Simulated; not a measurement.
{"formula": "SrFe4P12", "space_group": "Im-3", "property": "electric field gradients and quadrupole couplings", "method": {"name": "r²SCAN", "program": "dft", "known_error": "In our tests on 74 crystals, none a known magnet or with a U, 83 quadrupole couplings lay typically 10% from the measured ones, but small ones can be far off, and in four salts with nearly degenerate d orbitals Fe's Mössbauer splittings were mostly 1.6 to 3 times too large."}, "notes": ["The gradients are for atoms at rest. Vzz is the tensor's principal value of largest size.", "The gradients are those of the magnetic state, whose order, uneven filling of the orbitals or slight distortion can give a site a gradient or an asymmetry that the structure's symmetry forbids. Where it makes a site's atoms differ, the largest is given.", "The remaining notes are on the crystal's structure and ground state.", "r²SCAN puts the magnetic metals Cr, Fe and Co too low in energy beside many of their compounds, so one that has been made can seem unstable, most of all where that element is among its competing phases."], "caution": "Some of these results are doubtful; see the notes after them.", "structure": {"cell": {"a": 7.821}, "sites": [["Sr", "2a", 0, 0, 0], ["Fe", "8c", 0.25, 0.25, 0.25], ["P", "24g", 0, 0.1498, 0.3544]], "relaxed_in": "r²SCAN", "starting_structure": "a guess, made by putting other elements into another crystal's structure, and relaxing or resizing it with learned potentials"}, "values": {"sites": {"Sr": {"Vzz_1e21_V_per_m2": 0.0}, "Fe": {"Vzz_1e21_V_per_m2": 3.48, "asymmetry": 0.0, "Vzz_axis": "along ⟨111⟩"}, "P": {"Vzz_1e21_V_per_m2": -5.46, "asymmetry": 0.73}}}, "ground_state": {"method": "r²SCAN", "program": "dft", "energy_above_hull_meV_per_atom": 38, "magnetic_order": "ferromagnetic"}, "notes_on_the_results": {"notes": ["Among the atoms of Fe, Vzz lies along 4 different directions.", "By Löwdin's projections, Fe's d orbitals hold 7.06 electrons, and dxy + dx²−y² − (dxz + dyz)/2 − dz² is +0.02, with z along the axis of Vzz. These counts move charge from anions to cations, so they compare only between sites with like neighbours, and to about 0.03 electron. A positive imbalance makes Vzz more positive, but uneven p orbitals, which aren't counted, often outweigh it.", "At P, a coarser mesh of k-points may change the gradient by up to a quarter, or by 0.04 × 10²¹ V/m² where it is small.", "The remaining notes are on the crystal's structure and ground state.", "DFT often gives a metal weak moments that the real one lacks, so this one's may not be real."]}, "run_times": {"this_property": ["r²SCAN single point with electric field gradients, 2 runs (17 atoms, spin-polarised): 24 s (8×8×8 k-mesh) and 29 s (864 k-points) on 16 vCPUs (AMD EPYC).", "r²SCAN single point (17 atoms, 8×8×8 k-mesh, spin-polarised): 25 s on 16 vCPUs (AMD EPYC).", "Together these used 21 vCPU-minutes."]}}